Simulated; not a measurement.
{"formula": "SrMnFeAs2", "space_group": "I-4m2", "property": "orbital make-up of the electronic states", "method": {"name": "r²SCAN, with Löwdin's projections of the states", "program": "our DFT code", "known_error": "In our tests on 61 crystals, our DFT code and VASP agreed within 0.05 eV on a centre and 1 point on a share nine times in ten, but another choice of orbitals often changes a share by 10 to 60% of itself, and typically moves a centre by 0.1 eV, or by 0.3 for an early metal's d and 0.7 for a metal's p."}, "notes": ["Our DFT code projects the states on free atoms' orbitals, made orthogonal by Löwdin's method, and our own script averages over energy, so counts and shares are approximate.", "A shell's centre is the mean energy of the middle 80% of its filled states, over all its element's atoms, and its marks are the means around their 10% and 90% points. Its count includes its share of the bonds, so a formally empty shell has one too.", "Energies are from the Fermi level, and states are counted down to −12 eV, or −17 for As 4s and As 4p. A shell may have gaps between its marks, so its centre is a mean and needn't be a level. Weight in a distant band can pull a mark far out, and the centre too.", "Densities of states are of both spins, and are converged to about 5%, except beside narrow peaks and in dips. Those at the Fermi level are averaged over about 0.1 eV, so beside a steep edge they take in its tail.", "The rest of the states lies in shells that aren't named, such as most elements' outer s, or in no orbital, as between the atoms. Most metals' empty p shells aren't projected on, so their neighbours' counts and shares take in part of that weight.", "The empty d shell of Sr is projected on for the shares, and not for the counts.", "The d shell of Sr is wide enough to take in part of the neighbours' states, so its weight at the Fermi level can be too high.", "The remaining notes are on the crystal's structure and ground state.", "r²SCAN puts the magnetic metals Cr, Fe and Co too low in energy beside many of their compounds, so one that has been made can seem unstable, most of all where that element is among its competing phases.", "r²SCAN can give a metal moments that are too large, or that the real one lacks, and can choose the wrong order."], "caution": "The crystal's structure or ground state is in some doubt; see the notes after the results.", "structure": {"cell": {"a": 3.996, "c": 13.025}, "sites": [["Sr", "2a", 0, 0, 0], ["Mn", "2c", 0, 0.5, 0.25], ["Fe", "2d", 0, 0.5, 0.75], ["As", "4e", 0, 0, 0.3637]], "relaxed_in": "r²SCAN", "starting_structure": "a calculated one from the Alexandria database"}, "values": {"filled_shells": {"Mn 3d": {"electrons_per_atom": 5.7, "centre_eV": -2.87, "lower_mark_eV": -4.5, "upper_mark_eV": -0.9}, "Fe 3d": {"electrons_per_atom": 6.6, "centre_eV": -3.04, "lower_mark_eV": -4.7, "upper_mark_eV": -0.7}, "As 4s": {"electrons_per_atom": 1.7, "centre_eV": -11.29, "lower_mark_eV": -11.9, "upper_mark_eV": -7.6}, "As 4p": {"electrons_per_atom": 4.4, "centre_eV": -3.2, "lower_mark_eV": -5.1, "upper_mark_eV": -1.0}}, "states_at_the_fermi_level_per_eV_per_atom": 0.08, "mean_states_per_eV_per_atom_in_ranges_from_the_fermi_level": {"−1.5 to 0 eV": 0.57, "−0.3 to 0 eV": 0.41, "0 to 0.3 eV": 0.11, "0 to 1.5 eV": 0.5}, "shares_at_the_fermi_level_percent": {"Fe 3d": 44, "Mn 3d": 23, "As 4p": 20, "Sr 4d": 7, "As 4s": 1, "the rest": 6}, "states_at_the_fermi_level_per_eV_per_atom_of_its_element": {"Sr 4d": 0.026, "Mn 3d": 0.092, "Fe 3d": 0.17, "As 4s": 0.002, "As 4p": 0.04}}, "ground_state": {"method": "r²SCAN", "program": "our DFT code", "energy_above_hull_meV_per_atom": 39, "magnetic_order": "antiferromagnetic"}, "notes_on_the_results": {"notes": ["Within 1.5 eV of the Fermi level the density of states, per eV and atom and averaged over about 0.1 eV, is highest (0.77) at +1.30 eV. Within 1.5 eV of the Fermi level it is lowest (0.069) at +0.05 eV.", "The remaining notes are on the crystal's structure and ground state.", "In its magnetic order, a distortion strains the crystal by up to 1.5% and shifts atoms by up to 0.08 Å, which is averaged out in the structure that is given.", "The ground state's bands, in r²SCAN, touch or overlap only slightly, and that functional can close a real gap."]}, "run_times": {"this_property": ["Our DFT code, r²SCAN single point with density of states, 2 runs (20 atoms, 196 k-points, 1,014-point k-mesh for the density of states, spin-polarised): 4.5 to 5.0 min each on 16 vCPUs (AMD EPYC).", "Of these, the runs added for the analysis of the shells (methods run: r²SCAN) used 80 vCPU-minutes.", "Of these, the runs added for the analysis of the Fermi level (methods run: r²SCAN) used 71 vCPU-minutes.", "A calculation may also rest on runs that weren't added for it."]}}